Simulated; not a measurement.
{"formula": "CoNi2Sn4", "space_group": "C2/m", "property": "relaxed structure and formation energy", "method": {"name": "r²SCAN", "program": "dft", "known_error": "On alloys and other crystals with few anions or none in our tests, it missed measured formation enthalpies by 0.05 eV per atom and volumes by 1.5% on average. Its competing phases and elements may have used any of our builds. Put on one zero, their energies agreed within 0.13 meV per atom in nine of ten, but about one magnetic run in fifty ended in another state."}, "notes": ["A learned potential took the relaxation's first steps, and DFT finished it. No distortion of lower symmetry was looked for, except any that an order of spins or orbitals brings, so the crystal may be unstable against one.", "The values with spin–orbit coupling rest on a further run, with no atom moved. All the others leave it out.", "The hull is built from a list of measured and predicted phases of these elements, in the same method. Most of those were relaxed by a learned potential and then loosely by DFT, which in a few left the potential's cell as it was.", "In our tests the cohesive energies of 22 transition metals missed by 0.4 eV per atom on average, and a compound carries its elements' errors in proportion.", "The states at the Fermi level are averaged over about 0.1 eV.", "A label such as Sn1 counts that element's sites, in the structure's order.", "Our list of phases has no other structure of this formula, so none was compared.", "r²SCAN puts the magnetic metals Cr, Fe and Co too low in energy beside many of their compounds, so one that has been made can seem unstable, most of all where that element is among its competing phases. In our tests, the formation energies of CoSb, Co₂P, Zr₂Co, HfCo₂, FeGe, FeSi and Cr₃Si lay about 0.1 to 0.2 eV per atom above measured ones, but those of Pt's alloys with Cr or Fe (CrPt₃, FePt, FePt₃ and Fe₃Pt) lay about as far below. r²SCAN puts grey tin, the reference for Sn, about 0.1 eV per atom too far below white tin, the metal (against the real difference in Mehl et al., arXiv:2010.07168). So a metal's formation energy can be about 0.1 eV too high for each Sn atom, as our fit to measured intermetallics also finds, with a wide scatter. That changes its energy above the hull only where elemental Sn is a competing phase.", "This is the lowest state found from eight collinear starts."], "structure": {"cell": {"a": 12.203, "b": 4.018, "c": 5.218, "beta": 105.18}, "sites": [["Co", "2a", 0, 0, 0], ["Ni", "4i", 0.2165, 0, 0.3359], ["Sn", "4i", 0.1689, 0, 0.8108], ["Sn", "4i", 0.4272, 0, 0.6944]], "relaxed_in": "r²SCAN", "before_relaxation": {"source": "a calculated one from the Alexandria database", "space_group": "C2/m", "cell": {"a": 12.335, "b": 4.038, "c": 5.303, "beta": 105.09}, "sites": [["Co", "2a", 0, 0, 0], ["Ni", "4i", 0.2169, 0, 0.3357], ["Sn", "4i", 0.1682, 0, 0.8108], ["Sn", "4i", 0.4276, 0, 0.694]]}}, "values": {"formation_energy_eV_per_atom": -0.073, "energy_above_hull_meV_per_atom": 47, "cohesive_energy_eV_per_atom": 3.94, "band_gap_eV": 0.0, "states_at_fermi_level_per_eV_per_atom": 0.5, "unenhanced_sommerfeld_coefficient_mJ_per_K2_per_mol_of_atoms": 1.17, "density_g_per_cm3": 8.76, "volume_Å3_per_atom": 17.64, "magnetic_order": "none", "formation_energy_with_spin_orbit_eV_per_atom": -0.071, "band_gap_with_spin_orbit_eV": 0.0, "states_at_fermi_level_with_spin_orbit_per_eV_per_atom": 0.5, "dimensions_of_bonding": 3, "is_polar": false, "nearest_neighbours_Å": {"Co–Sn": 2.51, "Ni–Ni": 2.63}, "neighbours": {"Co": "6 Sn (2 at 2.51 and 4 at 2.57 Å) and 2 Ni at 2.76 Å", "Ni": "2 Ni at 2.63 Å, 7 Sn at 2.64 to 2.76 Å and 1 Co at 2.76 Å", "Sn1": "1 Co at 2.51 Å, 4 Ni (1 at 2.65, 2 at 2.67 and 1 at 2.69 Å) and 5 Sn (2 at 3.13, 2 at 3.28 and 1 at 3.36 Å)", "Sn2": "2 Co at 2.57 Å, 3 Ni (2 at 2.64 and 1 at 2.76 Å) and 5 Sn at 3.03 to 3.36 Å"}, "lowest_mixture_of_other_formulas": [{"formula": "NiSn", "space_group": "P6_3/mmc", "share_of_atoms": 0.571, "formation_energy_eV_per_atom": -0.21}, {"formula": "Sn", "share_of_atoms": 0.286}, {"formula": "Co", "share_of_atoms": 0.143}], "energy_above_that_mixture_meV_per_atom": 47}, "notes_on_the_results": {"notes": ["The formation energy is relative to ferromagnetic fcc Co (lower in r²SCAN than its usual form), ferromagnetic fcc Ni and grey Sn.", "The relaxed crystal is itself among the listed phases, one from Alexandria."]}, "run_times": {"relaxation_and_ground_state": ["The learned potential PET-OMat, first guess at the structure, which DFT may not use (7 atoms): 9 s on 4 vCPUs (Intel Xeon).", "r²SCAN single point, 13 runs: from 7 s (7 atoms, 288 k-points, light settings) to 12 min (14 atoms, 384 k-points, spin-polarised) on 4 vCPUs, summing to 19 min.", "r²SCAN single point, 2 runs (spin-polarised): 8 s (7 atoms, 280 k-points, light settings) and 53 s (14 atoms, 384 k-points) on 16 vCPUs (AMD EPYC).", "r²SCAN relaxation (7 atoms, 315 k-points, 6 steps): 19 s on 4 vCPUs (AMD EPYC).", "r²SCAN relaxation (7 atoms, 768 k-points, 3 steps): 16 s on 16 vCPUs (AMD EPYC).", "r²SCAN single point with band energies (7 atoms, 392 k-points, bands at 540 k-points): 2.2 min on 4 vCPUs (AMD EPYC 7R43).", "r²SCAN single point with density of states (7 atoms, 243 k-points, 1,944-point k-mesh for the density of states): 23 s on 4 vCPUs (Intel Xeon 6975P-C).", "r²SCAN+SOC single point with density of states (7 atoms, 243 k-points, 1,944-point k-mesh for the density of states): 38 s on 16 vCPUs (AMD EPYC).", "Together these used 2.0 vCPU-hours."]}}